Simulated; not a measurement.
{"property": "adsorption energy beyond DFT", "adsorbate": "H2S", "adsorbate_name": "hydrogen sulfide", "adsorbate_formula": "H2S", "surface": "TiN(111), with a full layer of O in the places of the next N, and H on one O in three", "series": ["Adsorption of the hydrides of Si, P, S and Cl on TiN(111), with a full layer of O in the places of the next N, and H on one O in three, changing the element", "Adsorption of H2S and the thiols, RSH, on TiN(111), with a full layer of O in the places of the next N, and H on one O in three, changing the group R", "Adsorption of H2S on the metals, nitrides and oxides that meet in selective deposition, changing the surface", "Adsorption of H2S on TiN(111), changing how the surface is ended"], "definition": "The energy of the slab with one adsorbate, less those of the relaxed clean slab and the free adsorbate, so that a negative one means binding. It has no zero-point, thermal or spin–orbit term.", "slab": "The slab was cut from the bulk crystal, with 7 atomic layers, of which 4 are Ti. The lowest 3 are held at the bulk's places. A held layer of O covers its back. Its cell has 48 Ti, 36 N, 24 O and 4 H, and one adsorbate on one side, which is 1.08 per nm².", "structures": "A value beyond DFT is from single points on r²SCAN+rVV10's lattice and structures, and not at its own minimum. The structure with the adsorbate is the lowest found in which it stays whole, from poses that learned potentials proposed. No atom of it is within bonding distance of the surface. It donates 2 hydrogen bonds and accepts 1 hydrogen bond.", "methods": {"RPA": "Exact exchange and the RPA's correlation on PBEsol's orbitals, with PAW, cutoffs of 570 eV for the orbitals and 200 eV for the response, and the DFT code's own corrections for that cutoff and for the mesh. It takes the whole slab, without spin, in a cell 26 Å high, with a shifted 2×2 mesh, and the free adsorbate in a box. The slab has Fermi–Dirac smearing of 0.1 eV.", "the functionals": "Plane-wave PAW DFT, with a dipole correction and Gaussian smearing of 0.2 eV, extrapolated to none. r²SCAN+rVV10 relaxed the slabs at a cutoff of 570 eV with a shifted 2×2 mesh, and their energies are single points with a shifted 3×3 mesh. rev-vdW-DF2 and vdW-DF2 each relaxed the lowest structure and its references again, with no search of its own (so a looser form may be lower in it) and with the slab scaled to its own lattice, at 510 eV (570 for vdW-DF2). The free adsorbate is in a box, at Γ with 0.01 eV of smearing. The DFT code's cutoffs are the middle of a smooth edge, and its single points have its search for lower electronic states. The slab's runs have no spin."}, "known_errors": {"beyond DFT": "This sort of face and adsorbate is unchecked against measurements. In tests of convergence alone, a finer mesh or a higher response cutoff moved the RPA by 0.01 eV (1%) on average.", "the functionals": "This sort of face wasn't checked against measurements. On others r²SCAN+rVV10 mostly bound small adsorbates too strongly, with mean errors of 23% for atoms, radicals and CO on bare metals, 31% for other molecules there and 41% on bare conducting compounds. Against the RPA on its own structures, on Cu, Ru, Mo and TiN, r²SCAN+rVV10 bound molecules more strongly by 0.42 eV on average (44%, in 38 cases), and atoms and radicals by 0.45 eV (12%, in 17). rev-vdW-DF2 did so by 21% and 13%. In 70 random cases, two searches that were at least as thorough as this one differed by over 0.05 eV in five (by up to 1.2 eV, or about 50%), and in a sixth only one of them found a minimum with the molecule whole. So a lower structure is missed in a few per cent or more. In 25 cases, 1.3 to 2 times the area moved the energy by 0.02 eV on average (1%), and 0.19 at most. On ten metallic faces two more held layers moved CO's and O's energies by 0.06 eV on average (2%), and by 0.13 at most."}, "notes": ["The full, ordered layer is an idealised ending."], "adsorption_energy_eV": {"RPA": -0.38, "r²SCAN+rVV10": -0.5, "rev-vdW-DF2": -0.47, "vdW-DF2": -0.42}, "agreement": "All the methods agree on the sign.", "structure": {"about": "In Å, from the slab's nearest atom, with z along the outward normal.", "cell_ang": [[10.347, 0.0, 0.0], [-5.174, 8.961, 0.0], [0.0, 0.0, 27.0]], "adsorbate": ["S 1.81 0.14 2.84", "H 2.39 -0.78 2.04", "H 0.73 0.17 2.03"], "nearest_atoms_of_the_slab": ["O 0.00 0.00 0.00", "O 2.58 -1.49 0.00", "H 2.52 1.39 1.06", "O 2.58 1.49 0.09", "Ti 3.49 -0.06 -1.04", "Ti 0.79 1.50 -1.04", "H -0.01 -3.00 1.07", "Ti 0.90 -1.43 -1.03", "O 5.17 0.00 -0.01", "O 0.00 2.98 -0.01", "H 5.18 -3.01 1.07", "H -2.61 1.49 1.07", "O 0.00 -2.99 0.10"]}, "run_times": ["the RPA on PBEsol's orbitals, in the DFT code, 3 runs (3 to 115 atoms): 19 to 196 s each on one H200."]}